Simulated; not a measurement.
{"formula": "YNbNi", "space_group": "Pmmn", "property": "plasma frequency and Fermi velocity", "method": {"name": "r²SCAN", "program": "The DFT code and BoltzTraP2 26.3.1", "known_error": "In our tests on 28 metals, its plasma frequencies missed the measured ones by 13% in the median and were mostly too high, most of all in the magnets Fe and FeSn, at 1.7 and 2.6 times the measured."}, "notes": ["BoltzTraP2 interpolated the bands from 2002 irreducible k-points. The sums over the Fermi surface are at 300 K, without spin–orbit coupling. The plasma frequency is Drude's, unscreened. All electrons are taken to have one mean free path λ, which isn't calculated. Correlations that make electrons heavier are left out."], "values": {"plasma_frequency_eV": 3.12, "rms_fermi_velocity_1e5_m_per_s": 3.09, "resistivity_times_mean_free_path_1e-16_ohm_m2": 17.8, "lowest_plasma_frequency_eV": 1.72, "highest_plasma_frequency_eV": 3.91, "resistivity_times_mean_free_path_along_best_axis_1e-16_ohm_m2": 11.2, "resistivity_times_mean_free_path_along_worst_axis_1e-16_ohm_m2": 47.2}, "structure": {"origin_choice": 2, "cell": {"a": 3.364, "b": 4.321, "c": 8.011}, "sites": [["Y", "2a", 0.25, 0.25, 0.152], ["Nb", "2b", 0.25, 0.75, 0.4814], ["Ni", "2a", 0.25, 0.25, 0.758]], "relaxed_in": "r²SCAN", "starting_structure": "a calculated one from the Alexandria database"}, "ground_state": {"method": "r²SCAN", "program": "dft", "energy_above_hull_meV_per_atom": 87, "magnetic_order": "none"}, "notes_on_the_results": {"notes": ["The plasma frequency is 3.91 eV along a, 3.30 along b and 1.72 along c, with a root mean square of 3.12. On their own k-mesh, these sums have 0.76 states per eV and atom at the Fermi level.", "The resistivity times λ is 11.2 × 10⁻¹⁶ Ω m² along a, 17.2 along b and 47.2 along c, with a harmonic mean of 17.8."]}, "run_times": {"this_property": ["r²SCAN single point with band energies (6 atoms, 378 k-points, bands at 120 k-points): 7 s on 4 vCPUs (AMD EPYC).", "r²SCAN single point with band energies, 7 runs (6 atoms, 378 k-points): from 7 s (bands at 320 k-points) to 20 s (bands at 1,001 k-points) on 16 vCPUs, summing to 79 s.", "BoltzTraP2, band interpolation and Boltzmann transport, 4 runs (6 atoms, 4 bands): from 3 s (120 irreducible k-points) to 23 s (2,002 irreducible k-points) on 4 vCPUs (AMD EPYC), summing to 35 s.", "Together these used 24 vCPU-minutes."]}}